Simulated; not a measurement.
{"step": "AlI* → Al* + I*", "face": "IrAl(110)", "about": "Part of a network of reactions for the thermal atomic layer deposition of IrAl on itself. The slab was cut from the crystal at rev-vdW-DF2's lattice (a = 3.006 Å), and is 6.5 Å thick, with its lowest 50% of atoms held and Al and Ir outermost. In rev-vdW-DF2 it had the lowest surface energy, by only 1 to 3%, of 8 endings of 5 low-index faces that aren't polar, each in its smallest cell, at chemical potentials midway between those of the film's equilibria with its two neighbouring solids. In rev-vdW-DF2's tests of this slab with Cl, CO and an adatom, a finer k-mesh than the energies' moved an energy of adsorption by up to 0.04 eV (2.2%), a wider cell (where the site was the same) by 0.02 eV (1.0%), and more held layers by 0.08 eV (4.1%), where the percentages are of those energies' mean size.", "method": "Plane-wave PAW DFT in our DFT code. rev-vdW-DF2 made the structures and vibrations, from starts that learned potentials proposed, and r²SCAN+rVV10, optB88-vdW and RPBE are single points on those structures. optB88-vdW is close kin to rev-vdW-DF2, so their agreement shows little, and RPBE has no dispersion, so it binds large fragments too weakly. A star marks what is adsorbed. Each fragment is alone in its cell on a clean face, where a film that grows is crowded and rough. Energies are electronic, with no zero-point energy unless they say so. The slab is Al32Ir32, with its lowest 32 atoms held, in a cell of 1.02 nm² by 25 Å, with a dipole correction. Its k-mesh is 2×2 shifted for structures and 3×3 for energies, which are extrapolated from a Gaussian smearing of 0.2 eV. Each energy had a search for lower electronic states. rev-vdW-DF2's also tested for a magnet, and the other methods have spin only where it found one. Wavenumbers are with the slab held still, so by the reduced mass the stretch of a bond to one of its atoms is too low, by up to about half where that atom is much the lighter. Reactants and products are each at their lowest found, and apart, from runs that aren't among those timed here. Free molecules and solids were relaxed in rev-vdW-DF2 too, in cells and meshes of their own, and each method has one cutoff for them and the slab. Atoms count as bonded within 1.22 times the sum of their covalent radii plus 0.1 Å, and hollows of different stacking aren't told apart.", "search": "The learned potential PET-MAD began 18 scans and 40 guesses with the bonds half made, and refined the lowest, which it also tried at 24 other places. Another learned potential climbed from 32 copies of the lowest tops. DFT tried 1 of the lowest paths, and a lower one may exist. Moves between sites and conformers are taken to be faster than the step. One calculator jumped between all these structures, which is the likely cause of any warning on its trajectory's energy.", "known_errors": ["Against 15 barriers of small molecules on Ru, Rh, Ir and NiAl, derived from measurements (three are those of functionals that match molecular beams, one of them RPBE), the mean absolute error was 0.41 eV (46% of the mean size) in rev-vdW-DF2, 0.50 (55%) in r²SCAN+rVV10, 0.35 (39%) in optB88-vdW and 0.16 (18%) in RPBE. On average rev-vdW-DF2 put the 7 from the gas 0.56 eV (77%) too low, the 5 splittings on the surface 0.29 eV (31%) too low and the 3 recombinations 0.28 eV (22%) too high. In rev-vdW-DF2, 29 differences between them of over 0.2 eV (0.87 on average) were 58% off, and 86% had the right sign. So rev-vdW-DF2 missed our pass mark (0.2 eV and 25%, with differences under 50% off and 85% right in sign). RPBE met it. Trends between faces are barely tested. No measured case had a halogen, a precursor or a large ligand, or was on Mo or a silicide.", "In all 26 whole reactions that were checked against tabulated enthalpies (of metal halides, carbonyls and RuO₄), all four methods put the way from the gaseous precursor to the film too far uphill, by a mean 1.6 to 1.9 eV a molecule (47% to 57% of the mean size). Their spread doesn't show this error, and how it's shared among the steps is unknown.", "A random 162 steps were searched again on PET-MAD alone, about three times as hard and from another seed. In rev-vdW-DF2 its top was over 0.1 eV lower (about 14% of a typical barrier) in 24, and that much higher in 11. Only 10 of the lower ones were converged saddles that lead to the products, and those were at most 0.5 eV lower.", "As a test of the program alone, VASP made r²SCAN+rVV10 single points on the same structures for 1099 steps of smaller fragments without spin. Its barriers differed from our DFT code's by a mean 0.004 eV (0.6% of their mean size), and by at most 0.03."], "outcome": "The top is a saddle that was converged on DFT's forces, with a negative curvature along its mode. DFT relaxations from its two sides gave the structures before and after it. Those could stop at 0.05 eV/Å, so either may be a shelf and no true minimum.", "top_above_the_reactants_eV": {"rev-vdW-DF2": 0.58, "r²SCAN+rVV10": 0.65, "optB88-vdW": 0.61, "RPBE": 0.87, "range": "0.29 eV, 43% of their mean size (0.07 eV without RPBE)"}, "top_above_the_free_molecule_eV": {"rev-vdW-DF2": -2.82, "r²SCAN+rVV10": -3.34, "optB88-vdW": -2.72, "RPBE": -2.13, "range": "1.21 eV, 44% of their mean size (0.62 eV without RPBE)", "signs": "agree"}, "reaction_energy_eV": {"rev-vdW-DF2": 0.22, "r²SCAN+rVV10": 0.24, "optB88-vdW": 0.33, "RPBE": 0.63, "range": "0.41 eV, 115% of their mean size (0.11 eV without RPBE)", "signs": "agree"}, "rates": {"about": "By transition-state theory, at kT/h over the highest in free energy of the top and the two sides, with no tunnelling, diffusion or count of equivalent paths. Where two fragments meet, a constant is per site, and is to be multiplied by both coverages. The adsorbate's atoms vibrate harmonically on a rigid slab, with imaginary modes and those under 50 cm⁻¹ raised to that, which understates the entropy of what is loosely bound.", "°C": [200, 300, 400], "forward": {"rev-vdW-DF2_zero_point_change_to_the_top_eV": -0.01, "rev-vdW-DF2_prefactor_over_the_top_at_300_°C_per_s": "1.8e+12", "log10_rate_constant_per_s": {"rev-vdW-DF2": [6.2, 7.2, 8.0], "r²SCAN+rVV10": [5.4, 6.6, 7.4], "optB88-vdW": [5.9, 7.0, 7.8], "RPBE": [3.1, 4.7, 5.8], "range": [3.1, 2.5, 2.2], "range_without_RPBE": [0.8, 0.6, 0.6]}}, "backward": {"rev-vdW-DF2_zero_point_change_to_the_top_eV": 0.0, "rev-vdW-DF2_prefactor_over_the_top_at_300_°C_per_s": "1.9e+12", "log10_rate_constant_per_s": {"rev-vdW-DF2": [8.5, 9.2, 9.7], "r²SCAN+rVV10": [7.9, 8.7, 9.2], "optB88-vdW": [9.3, 9.8, 10.2], "RPBE": [9.8, 10.2, 10.5], "range": [1.9, 1.5, 1.3], "range_without_RPBE": [1.4, 1.1, 1.0]}}, "from_the_gas": {"about": "Of an ideal gas that is trapped at every collision, and then either leaves or takes this step, on 15 sites a nm².", "collisions_per_site_and_s_at_10_Pa": [6500.0, 5900.0, 5500.0], "log10_chance_per_collision": {"rev-vdW-DF2": [0.0, 0.0, 0.0], "r²SCAN+rVV10": [0.0, 0.0, 0.0], "optB88-vdW": [0.0, 0.0, 0.0], "RPBE": [0.0, 0.0, 0.0], "range": [0.0, 0.0, 0.0], "range_without_RPBE": [0.0, 0.0, 0.0]}}}, "in_rev-vdW-DF2": {"apart": {"AlI*": "Al to 2 Al and 2 Ir", "Al*": "Al to 2 Al and 2 Ir", "I*": "I to 1 Al and 2 Ir"}, "along_the_path": {"before": {"eV_against_the_top_on_the_structures_mesh": -0.57, "parting_Al1–I2_Å": 2.48, "bonded": "Al to 2 Al and 2 Ir"}, "top": {"eV_against_the_top_on_the_structures_mesh": 0.0, "parting_Al1–I2_Å": 2.78, "bonded": "Al to 2 Al and 2 Ir; I to 1 Al"}, "after": {"eV_against_the_top_on_the_structures_mesh": -0.33, "parting_Al1–I2_Å": 3.77, "bonded": "Al to 2 Al and 2 Ir; I to 1 Al and 2 Ir"}}, "at_the_top": {"bonds_to_the_slab_Å": {"Al1–Ir(s)": [2.43, 2.46], "Al1–Al(s)": [2.69, 3.09], "I2–Al(s)": [3.04]}, "own_bonds_Å": {"Al1–I2": 2.78}, "bader_charge_e": 0.9, "bader_charges_e": {"Al1": 1.46, "I2": -0.55}, "work_function_eV": {"clean": 5.22, "with_it": 4.83}, "d_band_centre_of_the_bonded_atoms_when_clean_eV": -1.69, "largest_move_of_a_slab_atom_Å": 0.23, "wavenumbers_cm-1": "43i 27 79 205 211 321", "structure_Å": "Al1 0.00 0.00 1.73; I2 2.32 -1.17 2.71; Al(s) 1.47 -1.17 -0.20; Al(s) -2.09 1.41 -0.05; Ir(s) 0.56 1.39 -0.18; Ir(s) -1.17 -1.09 -0.13"}}, "notes": ["No barrier was sought between the gas and its adsorbed state."], "run_times": ["a search for a fragment's poses with the learned potential PET-MAD (66 atoms): 81 s on 16 vCPUs (AMD EPYC).", "a search for a step's saddles with the learned potential PET-MAD (66 atoms): 614 s on 16 vCPUs (AMD EPYC).", "rev-vdW-DF2 search for a saddle and its ends in our DFT code, with the learned potential PET-MAD choosing the steps (66 atoms): 278 s on 16 vCPUs (AMD EPYC).", "rev-vdW-DF2 relaxation of a slab in our DFT code (64 atoms): 18 s on 16 vCPUs (AMD EPYC).", "rev-vdW-DF2 single point on a slab in our DFT code, with a search for lower electronic states, 3 runs (64 to 66 atoms): 13 to 165 s each on 16 vCPUs (AMD EPYC).", "r²SCAN+rVV10 single point on a slab in our DFT code, with a search for lower electronic states, 2 runs (64 to 66 atoms): 79 to 92 s each on 16 vCPUs (AMD EPYC).", "optB88-vdW single point on a slab in our DFT code, with a search for lower electronic states, 2 runs (64 to 66 atoms): 30 to 50 s each on 16 vCPUs (AMD EPYC, Intel Xeon).", "RPBE single point on a slab in our DFT code, with a search for lower electronic states, 2 runs (64 to 66 atoms): 19 to 25 s each on 16 vCPUs (AMD EPYC).", "searches for saddles and their ends with a learned potential, and not DFT (66 atoms): 19 s on one shared H100.", "rev-vdW-DF2 force constants of an adsorbate by finite differences in our DFT code (66 atoms): 141 s on 16 vCPUs (AMD EPYC)."]}